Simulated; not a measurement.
{"material": "amorphous SiO₂/largely crystalline HfO₂ with an oxide layer of 75% B and 25% Lu", "family": "dipole layers between amorphous silica and largely crystalline hafnia", "design": {"dopant": "Lu", "codopant": "B", "share": 75}, "added_cations_1e14_per_cm2": {"B": 5.44, "Lu": 1.81}, "method": "Learned potentials made this structure. NEP89 quenched the two films, and PET-MAD relaxed them, and then, with every mass set to 25 u, melted the middle of the stack at 5000 K, held it at 3200 K for 4.5 ps, cooled it to 1400 K in 9 ps and then to 100 K, and relaxed it. r²SCAN at 500 eV (PAW, Γ point, dipole correction) then relaxed it for up to 12 steps, towards 0.12 eV/Å. Atoms tagged 0 stayed where the potentials put them, and those tagged 2 moved as one body. The undoped stacks' and crystalline oxides' values were calculated beforehand in the DFT code, with the same PAW files. A threshold shift is the vacuum step of a blank, which is the same stack with a layer of HfO₂, less this stack's.", "check_against_measurements": "This method missed its check: for six elements, differences between mean shifts were 0.32 V off, where 0.25 was allowed and predicting no change gives 0.44. That supports a large change's direction, and not its size. The other quantities are unchecked. No measured shift was compared for B. No measured shift was compared for Lu.", "limits": "There is no silicon channel, gate metal or fixed charge, and the layer was put at the interface by hand. The potentials have no explicit long-range electrostatics. PET-MAD's energies favour large dipoles more than r²SCAN's do, so it probably exaggerates differences between layers. The slab's free faces can set its gap. The melt's height is fixed by an assumed volume for each oxide, which the added thickness mostly repeats.", "note": "This is one small glass. Its step scatters from glass to glass by 0.6 to 1.2 V, depending on the layer, so only the mean of many is a prediction. A state's shares are as the DFT code divides it among the atoms, and another division would give other shares.", "zero_of_the_shifts": "The blank only adds HfO₂ to HfO₂, which should shift nothing, yet its vacuum step lies 0.26 ± 0.05 V from that of the stack with no layer, for an unknown cause. So the zero of these shifts is unsure by about that much, and those from the blank were mostly more negative than the measured ones. This layer's mean shift is negative from the blank and positive from the stack with no layer, so the calculation doesn't show which way it moves a threshold.", "threshold_shift_of_all_cells_V": {"mean": -0.133, "standard_error": 0.079, "cells": 128, "mean_from_the_stack_with_no_layer": 0.132}, "r2SCAN": {"vacuum_step_hafnia_less_silica_eV": -2.655, "slab_gap_eV": 3.347, "highest_filled_state_shares": {"O": 0.92, "Si": 0.0, "Hf": 0.02, "B": 0.02, "Lu": 0.04}, "lowest_empty_state_shares": {"O": 0.39, "Si": 0.0, "Hf": 0.61, "B": 0.0, "Lu": 0.0}, "threshold_shift_V": 1.6, "largest_force_left_eV_per_angstrom": 0.099, "dopants": {"B": {"effective_coordination_number": 2.95, "oxygen_bond_angstrom": 1.372, "share_of_its_oxygens_on_Si": 0.27, "share_of_its_oxygens_on_Hf": 0.4}, "Lu": {"effective_coordination_number": 5.12, "oxygen_bond_angstrom": 2.173, "share_of_its_oxygens_on_Si": 0.27, "share_of_its_oxygens_on_Hf": 0.55}}, "Si_O_Si_bridges": 44, "oxygens_on_one_Si": 8, "O_O_bonds": 0}, "structure_from_the_learned_potentials": {"cell_angstrom": [10.5, 10.5, 29.0], "elements": "O Si O O O Si Si Si Si O O Si O O Si O O Si O O O Si O O O O O Si Si Si O O O O O Si O Si O Si O O O Si Si O O O Si Si O O Si O Si O O O O O O Si O O Si O O O O O O Si Hf O O Hf O Hf O Hf O O Hf O Hf O O O O O Hf Hf Hf O O Hf O O O Hf O Hf O Hf O O O O Hf Hf Hf Hf O Hf O O O Hf O O O O O Hf O Hf O O O O Hf O O O O Hf O O O O O Hf O O O O O O B O O O B B O Lu B O Lu O B B O O", "tags": "00010110100001111010110111100011010001011100000110011110100001100101011122221121112222111111222122112222111122111222211221212211111221112122221111111111111111111111", "positions_angstrom": [[9.705, 2.914, 5.378], [5.353, 4.503, 6.789], [2.316, 9.972, 5.903], [5.7, 4.13, 13.243], [0.91, 6.389, 7.718], [9.143, 5.899, 12.157], [1.184, 9.928, 15.266], [0.956, 6.766, 6.119], [1.448, 7.002, 11.738], [6.154, 0.969, 7.984], [7.594, 1.298, 5.816], [10.492, 2.656, 8.528], [0.578, 3.699, 7.433], [7.718, 8.472, 10.35], [5.306, 3.416, 11.912], [1.49, 7.243, 10.122], [1.591, 10.291, 10.752], [9.18, 1.547, 6.154], [5.926, 9.036, 12.295], [6.654, 5.392, 6.409], [1.382, 3.308, 11.613], [1.224, 9.754, 12.284], [1.204, 1.643, 8.906], [10.085, 9.679, 12.243], [5.666, 9.936, 9.858], [5.092, 1.831, 12.218], [9.493, 4.29, 12.278], [7.882, 5.614, 7.415], [3.874, 9.891, 6.439], [2.011, 6.292, 8.904], [0.002, 6.745, 12.37], [6.275, 6.244, 9.988], [5.508, 2.968, 6.272], [2.369, 5.728, 12.064], [10.183, 0.298, 5.805], [0.75, 9.684, 6.368], [4.953, 0.424, 5.736], [7.7, 7.009, 9.726], [9.308, 1.839, 7.753], [2.457, 4.414, 11.123], [9.722, 0.165, 9.852], [3.944, 3.909, 11.23], [0.666, 5.363, 5.296], [6.073, 1.426, 6.419], [3.725, 6.947, 6.602], [9.153, 5.271, 6.57], [5.13, 4.514, 8.41], [2.166, 4.824, 9.569], [10.271, 3.17, 11.442], [10.303, 4.247, 6.111], [4.221, 5.457, 6.144], [9.924, 3.329, 9.867], [0.775, 0.125, 9.356], [7.684, 0.25, 11.5], [6.313, 4.681, 9.507], [3.804, 10.355, 8.003], [9.792, 1.74, 11.998], [2.442, 7.147, 5.666], [4.506, 8.368, 6.364], [0.769, 9.697, 8.001], [0.193, 8.203, 5.902], [6.729, 9.551, 10.977], [6.39, 3.621, 10.701], [7.91, 7.113, 8.065], [4.909, 0.551, 8.953], [1.997, 8.338, 12.44], [7.689, 4.542, 8.636], [4.144, 1.416, 10.085], [3.37, 6.848, 8.198], [1.523, 10.446, 13.749], [8.798, 6.186, 10.577], [9.286, 0.323, 11.406], [0.903, 6.634, 23.265], [0.894, 2.632, 21.697], [0.902, 5.157, 21.881], [4.401, 1.38, 23.278], [7.803, 0.86, 16.757], [2.765, 10.288, 18.233], [2.652, 5.483, 23.698], [0.882, 2.918, 19.53], [9.854, 1.613, 18.871], [7.97, 3.918, 17.955], [6.15, 4.043, 22.171], [6.152, 0.231, 23.704], [0.899, 1.376, 23.277], [7.898, 10.41, 21.883], [7.16, 0.966, 19.322], [2.645, 3.819, 20.113], [2.692, 9.16, 20.027], [10.374, 6.406, 16.46], [6.172, 5.111, 18.161], [4.238, 2.608, 19.536], [7.901, 6.632, 23.268], [4.397, 7.88, 21.69], [0.901, 10.412, 21.876], [9.554, 5.323, 17.924], [2.649, 2.673, 23.652], [7.896, 2.633, 21.692], [3.968, 10.344, 11.967], [9.499, 0.024, 17.688], [6.153, 7.923, 23.645], [7.9, 1.381, 23.276], [4.402, 10.408, 21.889], [2.651, 4.041, 22.176], [9.648, 3.926, 20.052], [4.608, 0.986, 18.373], [6.529, 0.837, 14.722], [0.826, 9.461, 18.204], [6.15, 9.295, 22.173], [9.65, 9.297, 22.162], [6.236, 10.194, 18.134], [2.803, 5.315, 17.616], [7.972, 2.674, 15.144], [4.401, 6.628, 23.273], [2.644, 7.926, 23.643], [9.643, 2.677, 23.654], [7.896, 7.883, 21.683], [0.886, 7.992, 19.616], [2.501, 6.661, 19.307], [9.652, 5.488, 23.695], [4.4, 5.156, 21.882], [8.08, 6.108, 13.304], [9.651, 7.928, 23.633], [4.404, 7.574, 19.537], [4.397, 2.629, 21.692], [2.649, 9.294, 22.168], [4.331, 3.99, 18.167], [2.142, 7.091, 16.604], [7.803, 6.416, 17.913], [6.156, 8.987, 19.895], [7.933, 7.734, 19.515], [9.652, 0.233, 23.693], [6.151, 5.481, 23.696], [9.597, 9.016, 20.107], [4.332, 8.978, 18.056], [8.018, 2.655, 19.544], [2.646, 0.231, 23.696], [6.113, 6.435, 19.78], [7.9, 5.16, 21.88], [0.903, 7.882, 21.679], [6.148, 2.674, 23.647], [9.649, 4.045, 22.177], [6.151, 3.608, 19.912], [4.584, 6.508, 17.737], [2.288, 1.533, 19.079], [4.756, 9.758, 14.179], [0.679, 8.357, 15.26], [0.02, 0.276, 16.01], [4.714, 5.448, 15.511], [5.825, 9.568, 16.179], [8.052, 9.1, 18.02], [3.511, 4.855, 15.842], [4.866, 9.713, 12.797], [4.358, 1.041, 11.407], [4.779, 6.611, 14.841], [4.075, 8.182, 15.934], [7.495, 1.507, 15.537], [9.891, 6.614, 19.368], [7.264, 4.518, 14.41], [0.954, 4.289, 18.004], [0.874, 7.272, 16.084], [5.786, 10.26, 15.014], [2.578, 10.001, 16.179], [5.933, 4.93, 16.07]]}, "structure_after_r2SCAN": {"cell_angstrom": [10.5, 10.5, 29.0], "elements": "O Si O O O Si Si Si Si O O Si O O Si O O Si O O O Si O O O O O Si Si Si O O O O O Si O Si O Si O O O Si Si O O O Si Si O O Si O Si O O O O O O Si O O Si O O O O O O Si Hf O O Hf O Hf O Hf O O Hf O Hf O O O O O Hf Hf Hf O O Hf O O O Hf O Hf O Hf O O O O Hf Hf Hf Hf O Hf O O O Hf O O O O O Hf O Hf O O O O Hf O O O O Hf O O O O O Hf O O O O O O B O O O B B O Lu B O Lu O B B O O", "tags": "00010110100001111010110111100011010001011100000110011110100001100101011122221121112222111111222122112222111122111222211221212211111221112122221111111111111111111111", "positions_angstrom": [[9.705, 2.914, 5.378], [5.353, 4.503, 6.789], [2.316, 9.972, 5.903], [5.716, 4.225, 13.249], [0.91, 6.389, 7.718], [9.194, 6.013, 12.052], [1.267, 10.423, 15.172], [0.956, 6.766, 6.119], [1.526, 7.097, 11.726], [6.154, 0.969, 7.984], [7.594, 1.298, 5.816], [10.492, 2.656, 8.528], [0.578, 3.699, 7.433], [7.739, 8.487, 10.349], [5.309, 3.467, 11.938], [1.542, 7.3, 10.109], [1.609, 10.321, 10.718], [9.18, 1.547, 6.154], [5.954, 9.072, 12.286], [6.654, 5.392, 6.409], [1.322, 3.472, 11.705], [1.24, 9.869, 12.259], [1.204, 1.643, 8.906], [10.102, 9.778, 12.274], [5.669, 9.931, 9.847], [5.1, 1.882, 12.232], [9.388, 4.382, 12.245], [7.882, 5.614, 7.415], [3.874, 9.891, 6.439], [2.011, 6.292, 8.904], [0.091, 6.753, 12.344], [6.329, 6.241, 10.02], [5.508, 2.968, 6.272], [2.494, 5.857, 12.057], [10.183, 0.298, 5.805], [0.75, 9.684, 6.368], [4.953, 0.424, 5.736], [7.73, 7.033, 9.706], [9.308, 1.839, 7.753], [2.46, 4.495, 11.176], [9.726, 0.191, 9.861], [3.911, 3.906, 11.295], [0.666, 5.363, 5.296], [6.073, 1.426, 6.419], [3.725, 6.947, 6.602], [9.153, 5.271, 6.57], [5.13, 4.514, 8.41], [2.159, 4.848, 9.61], [10.23, 3.262, 11.449], [10.303, 4.247, 6.111], [4.221, 5.457, 6.144], [9.945, 3.366, 9.859], [0.769, 0.13, 9.34], [7.683, 0.286, 11.474], [6.317, 4.69, 9.503], [3.804, 10.355, 8.003], [9.764, 1.821, 11.986], [2.442, 7.147, 5.666], [4.506, 8.368, 6.364], [0.769, 9.697, 8.001], [0.193, 8.203, 5.902], [6.75, 9.568, 10.954], [6.371, 3.644, 10.711], [7.91, 7.113, 8.065], [4.909, 0.551, 8.953], [1.988, 8.449, 12.479], [7.689, 4.542, 8.636], [4.187, 1.468, 10.068], [3.37, 6.848, 8.198], [1.598, 10.745, 13.607], [8.924, 6.254, 10.462], [9.284, 0.39, 11.406], [1.046, 7.287, 23.116], [1.038, 3.285, 21.548], [1.046, 5.81, 21.732], [4.544, 2.033, 23.128], [7.92, 1.351, 16.657], [2.915, 10.886, 18.077], [2.796, 6.137, 23.548], [1.031, 3.499, 19.394], [10.0, 2.213, 18.743], [8.098, 4.47, 17.795], [6.294, 4.697, 22.022], [6.296, 0.885, 23.555], [1.042, 2.03, 23.128], [8.042, 11.064, 21.734], [7.329, 1.547, 19.186], [2.786, 4.436, 19.97], [2.821, 9.796, 19.892], [10.49, 6.902, 16.381], [6.304, 5.686, 18.021], [4.373, 3.199, 19.399], [8.045, 7.286, 23.119], [4.541, 8.534, 21.541], [1.044, 11.065, 21.727], [9.68, 5.869, 17.858], [2.793, 3.327, 23.502], [8.039, 3.287, 21.542], [4.007, 10.388, 11.915], [9.64, 0.581, 17.602], [6.297, 8.576, 23.496], [8.044, 2.035, 23.126], [4.545, 11.062, 21.739], [2.794, 4.695, 22.026], [9.787, 4.56, 19.886], [4.759, 1.569, 18.243], [6.79, 1.16, 14.537], [0.978, 10.049, 18.07], [6.294, 9.948, 22.024], [9.793, 9.951, 22.012], [6.381, 10.776, 18.0], [2.915, 5.865, 17.499], [8.15, 3.058, 14.994], [4.545, 7.281, 23.123], [2.788, 8.579, 23.493], [9.787, 3.331, 23.504], [8.04, 8.536, 21.534], [1.028, 8.601, 19.477], [2.636, 7.274, 19.187], [9.795, 6.142, 23.546], [4.544, 5.81, 21.733], [8.084, 6.394, 13.11], [9.795, 8.582, 23.483], [4.538, 8.171, 19.402], [4.541, 3.283, 21.543], [2.793, 9.948, 22.018], [4.469, 4.57, 18.055], [2.258, 7.611, 16.476], [7.942, 6.968, 17.828], [6.288, 9.599, 19.767], [8.072, 8.316, 19.386], [9.796, 0.887, 23.544], [6.294, 6.135, 23.547], [9.747, 9.676, 19.957], [4.45, 9.565, 17.932], [8.162, 3.241, 19.398], [2.79, 0.885, 23.547], [6.233, 7.038, 19.651], [8.044, 5.814, 21.731], [1.046, 8.536, 21.53], [6.291, 3.328, 23.497], [9.792, 4.699, 22.027], [6.301, 4.218, 19.774], [4.708, 7.083, 17.602], [2.448, 2.14, 18.942], [4.939, 10.119, 14.112], [0.696, 8.886, 15.244], [0.145, 0.839, 15.908], [4.806, 5.932, 15.389], [6.015, 10.016, 16.094], [8.195, 9.648, 17.906], [3.61, 5.343, 15.75], [4.951, 9.845, 12.75], [4.383, 1.106, 11.389], [4.863, 7.088, 14.714], [4.208, 8.673, 15.842], [7.669, 1.893, 15.378], [10.023, 7.239, 19.257], [7.32, 4.847, 14.285], [1.094, 4.849, 17.88], [0.97, 7.786, 16.003], [6.003, 10.631, 14.888], [2.685, 10.517, 16.043], [6.03, 5.421, 15.955]]}, "run_times": ["melt and quench of 2 cells with the learned potential PET-MAD, 64 runs (164 atoms): 1,990 to 3,538 s each on 4 vCPUs (AMD EPYC, Intel Xeon).", "r²SCAN relaxation, 128 runs (164 atoms): 103 to 1,039 s each on 16 vCPUs (AMD EPYC, Intel Xeon).", "HSE06 single point, 4 runs (164 atoms): 439 to 869 s each on 16 vCPUs (AMD EPYC, Intel Xeon)."]}